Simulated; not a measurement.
{"formula": "Y2IrGa8", "space_group": "P4/mmm", "property": "optical response and colour of a metal", "method": {"name": "r²SCAN", "program": "dft", "known_error": "In our tests on 21 metals, its reflectance near 633 nm missed the measured one by 4 percentage points in the median, but by 19 to 28 in copper, TiN and AuAl₂, and in an earlier test by 38 in VN."}, "notes": ["The spectrum is that of independent particles, without local fields or spin–orbit coupling. The free electrons' damping isn't calculated, but taken as 0.1 eV. The transitions between bands are smeared by 0.1 eV, and their lifetimes, which would smooth peaks and dips, are left out.", "A reflectance is a flat surface's at normal incidence, and the colour is that of its mirror reflection in daylight. They and ε are means over polarisations. The film is free-standing and has that mean ε, and the sunlight is AM1.5G. The sphere is far smaller than the wavelength, and a value for a range is a mean over photon energy.", "The lowest plasmon is taken as the first energy at which ε₁ rises through zero with an ε₂ under 2, or under 5 if that zero is sharp. The strongest peak of energy loss can lie far higher. Over 8 eV ε₁ often grazes zero, so the plasmon can be many eV wide, and another zero could have counted. Its energy hasn't been tested against measurement."], "structure": {"cell": {"a": 4.289, "c": 11.06}, "sites": [["Y", "2g", 0, 0, 0.3083], ["Ir", "1a", 0, 0, 0], ["Ga", "2e", 0, 0.5, 0.5], ["Ga", "2h", 0.5, 0.5, 0.3032], ["Ga", "4i", 0, 0.5, 0.1221]], "relaxed_in": "r²SCAN", "starting_structure": "a calculated one from the Open Quantum Materials Database"}, "values": {"unscreened_plasma_energy_of_free_electrons_eV": 5.28, "least_unscreened_plasma_energy_over_polarisations_eV": 3.63, "polarisation_of_plasmon_and_onset": "across c", "lowest_plasmon_eV": 14.67, "interband_onset_eV": null, "reflectance_percent": {"450 nm": 62, "550 nm": 60, "633 nm": 63, "650 nm": 63}, "permittivity_at_633_nm": {"ε1": -6.9, "ε2": 25}, "interband_ε2": {"0.5 eV": 55, "0.75 eV": 38, "1 eV": 34, "1.25 eV": 35, "1.5 eV": 35, "2 eV": 24, "3 eV": 16, "5 eV": 8.2}, "plasmonic_quality_−ε1/ε2_at_633_nm": 0.28, "colour_CIELAB": {"L*": 82, "a*": 2, "b*": -1, "C*": 2}, "sunlight_absorbed_by_an_opaque_piece_percent": 35, "daylight_through_a_10_nm_film_percent": 19, "width_of_hyperbolic_range_eV": 0.0, "absorption_of_a_small_sphere_in_water_um2_per_um3": {"400 to 700 nm": 13, "700 to 1350 nm": 4.1}, "mean_interband_ε2_from_800_to_2500_nm": 38}, "ground_state": {"method": "r²SCAN", "program": "dft", "energy_above_hull_meV_per_atom": 34, "magnetic_order": "none"}, "notes_on_the_results": {"notes": ["The free electrons' plasma energy is 5.28 eV (5.9 across c and 3.6 along c). The plasmon is given for light polarised across c, where the crystal conducts best. With the transitions between bands, the lowest plasmon lies at 14.67 eV, where that polarisation's ε₁ rises through zero and ε₂, with the free electrons' part, is 0.39.", "For light polarised across c, the ε₂ of the transitions between bands is already over 1 at 0.3 eV, the lowest energy that is looked at, so no onset is given. A clear window, in which it stays under 1 just above the plasmon, is looked for only where the plasmon lies under 5 eV.", "At 633 nm, depending on the polarisation, it reflects 65% across c and 57% along c, a contrast of 8 points.", "The absorption of a small sphere of it in water has no strong, clear peak between 0.5 and 5 eV, but rises to 65 μm² per μm³ by 5 eV. The sphere's plasmon needs ε₁ near −3.5 and a small ε₂.", "From 0.72 eV to 1.38 eV, ε₁ is negative for one polarisation and positive for another, and that is the widest of several such stretches. But to count as hyperbolic it has to be larger in size than ε₂ in both, and no such range is 0.05 eV wide. Within that stretch it comes nearest at 1.16 eV, where ε is −11 + 32i across c and 14 + 44i along c."]}, "run_times": {"this_property": ["r²SCAN single point with independent-particle optics (11 atoms, 294 k-points, 147-point k-mesh for the optics, 149 bands, k·p interpolation between the k-points): 77 s on 4 vCPUs (AMD EPYC)."]}}